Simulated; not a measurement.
{"formula": "CuGaICl3", "space_group": "P1", "property": "spin–orbit splittings at the band edges", "method": {"name": "r²SCAN with spin–orbit coupling", "program": "dft", "known_error": "In our tests on 11 semiconductors with no atom heavier than tellurium, r²SCAN's split-off energies were typically 5% under the measured ones (in Carrier and Wei, arXiv:cond-mat/0403409), while its gaps are usually too narrow, and its spin splittings have had only one test against measurement (Sakano et al., arXiv:1205.3005)."}, "notes": ["The bands, and so the gap, were made self-consistent with spin–orbit coupling, with no atom moved.", "Coordinates of k are in the reciprocal axes of the conventional cell.", "The remaining notes are on the crystal's structure and ground state.", "r²SCAN binds monovalent Cu in halides too weakly against divalent Cu and the metal, by 0.3 to 0.5 eV for each Cu atom in our tests against measurement. So it makes the real CuCl, CuBr and CuI unstable, and halides with less Cu too stable.", "r²SCAN+rVV10 puts Cu's and Ag's filled d levels too high, so such a compound's gap is typically 1 to 2 eV too narrow, and can close."], "values": {"r²SCAN_gap_without_the_coupling_eV": 2.38, "r²SCAN_gap_with_the_coupling_eV": 2.37, "valence_top_at": "near k = (0.01, 0, −0.02)", "conduction_bottom_at": "near k = (0.01, 0, −0.02)", "valence_spin_splitting_meV": 2, "valence_spin_splitting_coefficient_α_eV_Å": 0.06, "conduction_spin_splitting_meV": 10, "conduction_spin_splitting_coefficient_α_eV_Å": 0.23}, "structure": {"cell": {"a": 5.463, "b": 5.7, "c": 6.365, "alpha": 112.29, "beta": 114.54, "gamma": 91.08}, "sites": [["Cu", "1a", 0, 0, 0], ["Ga", "1a", 0.256, 0.7644, 0.5059], ["I", "1a", 0.8495, 0.3861, 0.2448], ["Cl", "1a", 0.1428, 0.0981, 0.7409], ["Cl", "1a", 0.3708, 0.8841, 0.2612], ["Cl", "1a", 0.6148, 0.6633, 0.7578]], "relaxed_in": "r²SCAN+rVV10", "starting_structure": "a calculated one from the Open Quantum Materials Database"}, "ground_state": {"method": "r²SCAN+rVV10", "program": "dft", "energy_above_hull_meV_per_atom": 12, "magnetic_order": "none"}, "notes_on_the_results": {"notes": ["Without the coupling, the valence edge at Γ has three levels within 134 meV. With it, the second pair of levels there lies 111 meV lower than the first, and the third 133 meV lower. The closest fit to one threefold level has a split-off energy of 8.9 meV. That doesn't count as a value, since unrelated levels can fit so small an energy by chance.", "Without the coupling, the conduction edge isn't a threefold level that lies clear of the other bands, so it gets no split-off energy.", "Spins at the valence edge: the band's two branches lie 1.9 meV apart. The edge lies 0.024 Å⁻¹ from Γ, where time reversal makes them meet, and under 1 meV higher than the band there. Near Γ they part by 2αk, with a linear coefficient α of 0.06 eV Å roughly along [3 −2 −1], under 0.05 roughly along [2 1 3], and next to nothing at right angles to both. The spins mix Rashba's pattern with Dresselhaus's. Their component along any one axis makes up at most 82% of their squared length, with each direction of k weighted by its splitting squared. Rashba's pattern makes up 77% of the spins' squared length, with the same weights.", "Spins at the conduction edge: the band's two branches lie 10 meV apart. The edge lies 0.024 Å⁻¹ from Γ, where time reversal makes them meet, and 1.2 meV lower than the band there. Near Γ they part by 2αk, with a linear coefficient α of 0.23 eV Å roughly along [1 0 3], 0.19 roughly along [1 −3 −1], and next to nothing at right angles to both. The spins circle round the point at right angles to k, in Rashba's pattern. Their component along any one axis makes up at most 59% of their squared length, with each direction of k weighted by its splitting squared. Rashba's pattern makes up 99% of the spins' squared length, with the same weights."]}, "run_times": {"this_property": ["r²SCAN single point, 2 runs (6 atoms): 13 s (64 k-points) and 48 s (294 k-points) on 4 vCPUs (Intel Xeon).", "r²SCAN single point with band energies, 2 runs (6 atoms, 64 k-points): 26 s (bands at 22 k-points) and 47 s (bands at 202 k-points) on 4 vCPUs (Intel Xeon).", "r²SCAN+SOC single point with band energies (6 atoms, 64 k-points, with a search for the band edges over many further k-points): 30 s on 16 vCPUs (Intel Xeon).", "Together these used 17 vCPU-minutes."]}}